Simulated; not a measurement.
{"formula": "NaCuF3", "space_group": "P2_1/c", "property": "surface energy and band edges", "of": {"face": "(0 1 0)", "termination": "F, with F at 0.11 Å and Na at 0.81 Å beneath it as cut"}, "method": {"name": "r²SCAN on a slab, with HSE06 for the band edges that are marked so", "program": "dft", "known_error": "Magnets with a gap are untested, and on ten faces of other crystals ionisation energies were on average 0.8 eV too low in r²SCAN and 0.4 eV off in HSE06, and up to 1.7 and 1.1 too low."}, "notes": ["The slab was started in the crystal's magnetic order, and no other was tried at the face.", "The band edges are the crystal's own, and leave out the face's states in the gap.", "The moments are sizes, for each element's outermost atoms, however deep those lie. Each is within a sphere whose radius is about 0.4 of its atom's shortest bond, so a change in that bond at the face changes the value by that alone.", "The cut breaks 14.2 Na–F (2.32 to 2.56 Å) and 9.5 Cu–F (1.92 to 2.14 Å) bonds per nm², for the two new faces together.", "The slab's atoms weren't shaken in DFT, so any distortion that orders the orbitals at the face may have been missed. In our tests with a U on six faces whose ions have a choice of orbitals, shaking lowered two surface energies, by 12 and 23%.", "The slab is bare and stoichiometric. A learned potential (PET-OMat) chose its cut and starting positions, from which r²SCAN relaxed it, with its middle held. A reconstruction may have been missed.", "The remaining notes are on the crystal's structure and ground state.", "r²SCAN can choose the wrong magnetic order, or give one to a crystal that really has none."], "caution": "The crystal's structure or ground state is in some doubt; see the notes after the results.", "values": {"surface_energy_J_per_m2": 0.54, "ionisation_energy_eV": 6.18, "electron_affinity_eV": 5.2, "ionisation_energy_hse06_eV": 7.96, "electron_affinity_hse06_eV": 3.85, "gap_at_face_eV": 0.52, "empty_surface_states_below_conduction_bottom_eV": 0.46, "tensile_surface_stress_averaged_over_directions_N_per_m": 1.1, "outer_atoms_move_out_from_slab_middle_A": {"F": -0.26}, "moment_within_spheres_of_topmost_atoms_μB": {"Cu": 0.73}, "their_moment_within_spheres_in_the_crystal_μB": {"Cu": 0.73}}, "structure": {"cell": {"a": 5.319, "b": 5.525, "c": 9.337, "beta": 121.98}, "sites": [["Na", "4e", 0.2164, 0.0626, 0.7388], ["Cu", "2a", 0, 0, 0], ["Cu", "2d", 0.5, 0, 0.5], ["F", "4e", 0.1378, 0.2098, 0.4502], ["F", "4e", 0.2183, 0.6898, 0.4321], ["F", "4e", 0.3873, 0.0421, 0.2755]], "relaxed_in": "r²SCAN", "starting_structure": "a calculated one from the Materials Project", "slab": {"atoms": 60, "thickness_A": 16.6, "surface_cell": {"a": 5.32, "b": 7.93, "gamma": 92.7}}}, "ground_state": {"method": "r²SCAN", "program": "dft", "energy_above_hull_meV_per_atom": 0, "magnetic_order": "antiferromagnetic"}, "notes_on_the_results": {"notes": ["The remaining notes are on the crystal's structure and ground state.", "Without a U, the gap in r²SCAN of a compound with moments on an open d shell can be several times too narrow."]}, "run_times": {"this_property": ["The learned potential PET-OMat, first guess at the structure, which DFT may not use (20 atoms): 7 s on 4 vCPUs (Intel Xeon).", "The learned potential PET-OMat, screening and relaxations of candidate slabs, 3 runs (at most 96 atoms): from 86 s (1 face) to 4.5 min (14 faces) on 16 vCPUs, summing to 7.6 min.", "r²SCAN relaxation in a fixed cell, 9 runs (spin-polarised, cell with vacuum): from 54 s (40 atoms, 15 k-points, 6 steps) to 7.1 min (60 atoms, 49 k-points, 5 steps) on 16 vCPUs (AMD EPYC), summing to 23 min.", "r²SCAN single point, 17 runs (spin-polarised): from 18 s (20 atoms, 144 k-points) to 17 min (60 atoms, 110 k-points, cell with vacuum) on 16 vCPUs, summing to 41 min.", "r²SCAN single point with band energies, 6 runs (spin-polarised): from 15 s (20 atoms, 90 k-points, bands at 1 k-point) to 9.4 min (60 atoms, 110 k-points, bands at 38 k-points, cell with vacuum) on 16 vCPUs, summing to 22 min.", "HSE06 single point with band energies (20 atoms, 36 k-points, bands at 1 k-point, spin-polarised): 43 s on 16 vCPUs (AMD EPYC).", "HSE06 single point, 4 runs (spin-polarised, cell with vacuum): from 3.2 min (40 atoms, 12 k-points) to 18 min (80 atoms, 6 k-points) on 16 vCPUs, summing to 30 min.", "Together these used 33 vCPU-hours.", "These runs were for 4 cuts of its faces together."]}}